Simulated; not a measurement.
{"title": "HCl breaking the Si–O back bond of (*O)₂SiF₂, on α-cristobalite SiO₂(101) with 4.9 single silanols per nm² (after 1 HF)", "sort": "cleavage of a back bond", "process": "chemical etching, by neutral molecules or atoms in a vacuum, with no ions, light or solvent", "equation": "(*O)₂SiF₂ + HCl(g) → (*O)SiClF₂ + *OH", "notation": "A star marks an atom that is bound to the rest of the solid, a dot a dangling bond, and (g) one molecule or atom in the gas.", "surface": "α-cristobalite SiO₂(101) with 4.9 single silanols per nm². On the reacting Si atom, F took the place of OH. The surface had already been through (*O)₃SiF + HF(g) → (*O)₂SiF₂ + *OH. Each earlier step gave the lowest such product that a search found, whatever its barrier.", "molecules": ["HCl, hydrogen chloride"], "series": [{"series": "A molecule breaks one of a surface atom's bonds (the proton's relay: none; the surface: α-cristobalite SiO₂(101) with 4.9 single silanols per nm²; the site: 1; the bond: to *O (a back bond); the atom's end groups: F₂; the atom's bonds to the solid: 2; the earlier steps: 1 × HF)", "what_changes": "the etchant", "here": "HCl"}, {"series": "A molecule breaks one of a surface atom's bonds (the etchant: HCl; the surface: α-cristobalite SiO₂(101) with 4.9 single silanols per nm²; the site: 1; the bond: to *O (a back bond); the atom's end groups: F₂; the atom's bonds to the solid: 2; the earlier steps: 1 × HF)", "what_changes": "the proton's relay", "here": "none"}, {"series": "A molecule breaks one of a surface atom's bonds (the etchant: HCl; the proton's relay: none; the surface: α-cristobalite SiO₂(101) with 4.9 single silanols per nm²; the site: 1; the bond: to *O (a back bond); the atom's end groups: F₂; the atom's bonds to the solid: 2; the earlier steps: 1 × HF)", "what_changes": "the reacting element", "here": "Si"}, {"series": "A molecule breaks one of a surface atom's bonds (the etchant: HCl; the proton's relay: none; the atom's end groups: F₂; the atom's bonds to the solid: 2; the earlier steps: 1 × HF; the kind of bond: one to the solid)", "what_changes": "the surface and its site, and where an atom has unlike bonds the one that breaks", "here": "α-cristobalite SiO₂(101) with 4.9 single silanols per nm²; site 1; (*O)₂SiF₂; bond to *O (a back bond)"}, {"series": "A molecule breaks one of a surface atom's bonds (the etchant: HCl; the proton's relay: none; the surface: α-cristobalite SiO₂(101) with 4.9 single silanols per nm²; the site: 1; the atom's end groups at first: F; the kind of bond: one to the solid; the earlier steps' gas: HF)", "what_changes": "the number of earlier steps on that atom", "here": "1, (*O)₂SiF₂, bond to *O (a back bond)"}], "method": {"slab": "The slab was cut from the bulk crystal, with two sheets of tetrahedra. Its lowest layers are held at the bulk's places, and their cut bonds are capped with H. Its top was annealed with the learned potential PET-MAD-S 1.6, and r²SCAN+rVV10 then chose among several forms. For this record DFT relaxed all but the 40 held atoms of the slab's 113 (Si₃₂H₁₆O₆₃F₂), in a periodic cell of 12.86 by 12.86 Å at 99° (1.63 nm²) that is 22.5 Å high.", "dft": "Plane-wave PAW DFT, with a cutoff of 570 eV (around which the plane waves fade out), the Γ point alone, Gaussian smearing of 0.01 eV and a dipole correction. Each gas is one molecule in a box, at the same cutoff. Structures were converged on r²SCAN+rVV10's own forces, to 0.03 eV/Å unless a doubt says otherwise, by our optimiser, in which a learned potential only chooses the next point. Each energy is then a single point with a search for lower electronic states, magnetic ones included. The values in HSE06-D3(BJ), rev-vdW-DF2, RPBE and ωB97M-V are such single points on r²SCAN+rVV10's structures, and not those methods' own minima or saddles. RPBE has no dispersion term, so can put a state that dispersion binds, as it does a large adsorbed molecule, far too high.", "search": "Paths were searched with the potential PET-MAD (PET-MAD-S 1.6, learned from r²SCAN without spin), with D3(BJ) added. From 2 choices of reacting atoms it relaxed 179 poses with the bonds half made, tried to climb from 26 of them to saddles, and drove the bonds from 16 other starts, and found 26 paths, repeats included. 4 of the lowest paths were then tried in DFT. The record gives one that runs downhill from the gas if there is one, and otherwise the lowest, preferring those without side reactions. Each saddle has a negative curvature in DFT, and was followed down on both sides. A lower path, or another reaction altogether, may exist. Any barrier between the gas and the path's start wasn't searched for in DFT. Beside those counts, a second search from 40 new starts, with another learned potential, offered DFT one further path. The lowest product was also sought by a second search, from new starts.", "clusters": "A value “on a cluster” is the slab's in ωB97M-V, plus the named method's less ωB97M-V's on H5ClF2O2Si2, which is cut from each structure around the reacting atoms, with H on its 4 cut bonds. A gas is its own cluster. Those runs are the DFT code's, all-electron and scalar-relativistic, with the functionals in x2c-TZVPPall with added diffuse functions, and with no counterpoise correction. CCSD(T) is on restricted Hartree–Fock orbitals, with a frozen core and frozen natural orbitals, in x2c-TZVPPall, and MP2 adds the step to x2c-QZVPPall with diffuse functions, without extrapolating. Whatever the cluster leaves out, such as most of a molecule's binding by dispersion, stays the hybrid's. As a test of the cut, the change from r²SCAN+rVV10 to ωB97M-V in the barrier differs by 0.07 eV between cluster and slab, or 4% of that value. The lowest product has a cluster of its own, around its reacting atoms and any other changed bonds, which is cut from the surface before the step too. No test of that cut is given.", "zero_point_terms": "They are harmonic, from the vibrations of 8 atoms at and around the reacting bonds, with all the others held.", "warnings": "The optimiser's points go through the program's interface for dynamics, which can warn of a trajectory's energy whenever the search jumps to an unrelated structure. A real change of electronic state at a given structure shows against its single point, and is then listed as a doubt."}, "known_errors": ["Where 17 saddles from the same search were set against experiments, mostly for small molecules on silicon and metals, r²SCAN+rVV10's energy from the gas was off by 0.38 eV on average (70% of their mean size), and too low in 16. Against seven measured activation energies of eliminations from silanes, halodisilanes and germanes in the gas, r²SCAN+rVV10 with zero-point terms was off by 0.18 eV on average (8%), and missed our mark on the changes between like reactions (0.28 eV off, or about 100% of their mean size). On those molecules ωB97M-V (7%) and CCSD(T) (5%) met our marks. The highest step of one atom's removal didn't predict the measured activation energies of eight whole etches of Si and SiO₂, and missed our mark. Three of those, all by halogens or their atoms, had a stage for which no path to a stable product was found, and the other five were off by 0.8 eV on average (about 80%).", "In a random 44 steps with a whole barrier, a harder search from another seed moved that by a mean 0.04 eV (3%), and lowered no highest saddle by over 0.05 eV, but in two it found only a barrier 0.3 or 0.5 eV (5 or 48%) higher. Of eight with a partial or stray path, it lowered one by 1.05 eV (75% of those barriers' mean). Of 11 with no barrier, it gave a saddle in one. ", "Energies are electronic ones, extrapolated to no smearing, with no zero-point, thermal or entropy terms and no spin–orbit coupling. They hold for this slab and coverage, and the slab's size wasn't varied for this case.", "A surface that earlier steps prepared may not be in its lowest form. "], "reacting_bonds": {"mechanism_searched": "The reacting Si atom gains Cl, and the O atom from which it parts gains H.", "site_and_mechanism": "directly", "bonds_to_form": ["Si81–Cl114", "O85–H115"], "bonds_to_break": ["Cl114–H115", "Si81–O85"]}, "outcome": "One saddle was found on the path.", "values": [{"quantity": "barrier", "definition": "The energy of the saddle less that of the adsorbed complex. The path itself starts 0.26 eV above the latter, and no barrier between those two was calculated.", "eV": {"r²SCAN+rVV10": 1.61, "CCSD(T) on a cluster": 1.84, "HSE06-D3(BJ)": 1.65, "rev-vdW-DF2": 1.59, "RPBE": 1.66, "ωB97M-V": 1.71}, "agreement": "The slab's 4 methods with dispersion span 0.12 eV, or 7% of r²SCAN+rVV10's value.", "zero_point_term_to_add_eV": {"r²SCAN+rVV10": -0.04}}, {"quantity": "saddle's energy from the gas", "definition": "The energy of the saddle less that of the reactants apart. It's negative where the saddle lies below the gas's level.", "eV": {"r²SCAN+rVV10": 1.11, "CCSD(T) on a cluster": 1.4, "HSE06-D3(BJ)": 1.15, "rev-vdW-DF2": 1.11, "RPBE": 1.5, "ωB97M-V": 1.26}, "agreement": "The slab's 4 methods with dispersion agree on the sign, and span 0.15 eV, or 14% of r²SCAN+rVV10's value. RPBE, without dispersion, has the same sign as r²SCAN+rVV10.", "zero_point_term_to_add_eV": {"r²SCAN+rVV10": 0.02}}, {"quantity": "reverse barrier", "definition": "The energy of the saddle less that of the path's end.", "eV": {"r²SCAN+rVV10": 0.94, "CCSD(T) on a cluster": 1.09, "HSE06-D3(BJ)": 0.93, "rev-vdW-DF2": 0.89, "RPBE": 0.87, "ωB97M-V": 1.05}, "agreement": "The slab's 4 methods with dispersion span 0.16 eV, or 17% of r²SCAN+rVV10's value.", "zero_point_term_to_add_eV": {"r²SCAN+rVV10": -0.11}}, {"quantity": "adsorption energy", "definition": "The energy of the adsorbed complex less that of the reactants apart. It's negative where the gas binds, before it reacts. Only places near the reacting sites were searched.", "eV": {"r²SCAN+rVV10": -0.5, "CCSD(T) on a cluster": -0.44, "HSE06-D3(BJ)": -0.5, "rev-vdW-DF2": -0.48, "RPBE": -0.17, "ωB97M-V": -0.44}, "agreement": "The slab's 4 methods with dispersion agree on the sign, and span 0.06 eV, or 12% of r²SCAN+rVV10's value. RPBE, without dispersion, has the same sign as r²SCAN+rVV10.", "zero_point_term_to_add_eV": {"r²SCAN+rVV10": 0.06}}, {"quantity": "reaction energy", "definition": "The energy of the path's end less that of the reactants apart. It's negative where the step releases energy. The product is the minimum in which this path ends, and may not be the lowest.", "eV": {"r²SCAN+rVV10": 0.17, "CCSD(T) on a cluster": 0.31, "HSE06-D3(BJ)": 0.22, "rev-vdW-DF2": 0.22, "RPBE": 0.63, "ωB97M-V": 0.22}, "agreement": "The slab's 4 methods with dispersion agree on the sign, and span 0.05 eV, or 29% of r²SCAN+rVV10's value. RPBE, without dispersion, has the same sign as r²SCAN+rVV10.", "zero_point_term_to_add_eV": {"r²SCAN+rVV10": 0.13}}, {"quantity": "reaction energy to the lowest product found", "definition": "The same equation's energy, to the lowest product of a separate search over sites and conformers, which a learned potential proposed and DFT relaxed. No path to that product was calculated. This case's series take this value. Its route or site: directly. In it O78 is bonded to H115 and Si54; Si81 is bonded to F111, F112, O85 and Cl114; Cl114 is bonded to Si81; H115 is bonded to O78.", "eV": {"r²SCAN+rVV10": 0.03, "CCSD(T) on a cluster": 0.14, "HSE06-D3(BJ)": 0.03, "rev-vdW-DF2": 0.04, "RPBE": 0.22, "ωB97M-V": 0.08}, "agreement": "The slab's 4 methods with dispersion agree on the sign, and span 0.05 eV."}], "rate_constants": {"about": "log₁₀ of rates in s⁻¹ over one saddle at one site, by harmonic transition-state theory. Each takes its method's energies, and r²SCAN+rVV10's quantum vibrations of the atoms that the zero-point terms cover, with those under 50 cm⁻¹ raised to that. The spread is that of the methods with dispersion. It isn't the whole error, since tunnelling, other paths, anharmonic motion and the other atoms' entropy are left out. None is given where a barrier is too low for the theory, or from a molecule that the method binds by under 3kT. They haven't been checked against measurements, and aren't rates of growth or etching.", "tables": [{"of": "From the gas over the saddle. It's for a free site and an ideal gas at 1 Torr, and holds while adsorbed molecules mostly desorb again. None is given where they would mostly fill the site.", "rates": [{"celsius": 25, "log10_per_second": {"r²SCAN+rVV10": -16.7, "CCSD(T) on a cluster": -21.6, "HSE06-D3(BJ)": -17.4, "rev-vdW-DF2": -16.8, "RPBE": -23.2, "ωB97M-V": -19.3}, "spread_in_decades": 4.9}, {"celsius": 250, "log10_per_second": {"r²SCAN+rVV10": -8.6, "CCSD(T) on a cluster": -11.4, "HSE06-D3(BJ)": -9.0, "rev-vdW-DF2": -8.7, "RPBE": -12.3, "ωB97M-V": -10.1}, "spread_in_decades": 2.8}, {"celsius": 600, "log10_per_second": {"r²SCAN+rVV10": -4.2, "CCSD(T) on a cluster": -5.9, "HSE06-D3(BJ)": -4.5, "rev-vdW-DF2": -4.3, "RPBE": -6.5, "ωB97M-V": -5.1}, "spread_in_decades": 1.7}]}, {"of": "From the adsorbed complex over the saddle. The molecule can desorb instead, so this doesn't rank gases by how readily they react.", "rates": [{"celsius": 25, "log10_per_second": {"r²SCAN+rVV10": -14.7, "CCSD(T) on a cluster": -18.5, "HSE06-D3(BJ)": -15.3, "rev-vdW-DF2": -14.3, "RPBE": -15.5, "ωB97M-V": -16.3}, "spread_in_decades": 4.2}, {"celsius": 250, "log10_per_second": {"r²SCAN+rVV10": -3.3, "CCSD(T) on a cluster": -5.5, "HSE06-D3(BJ)": -3.7, "rev-vdW-DF2": -3.1, "RPBE": null, "ωB97M-V": -4.2}, "spread_in_decades": 2.4}, {"celsius": 600, "log10_per_second": {"r²SCAN+rVV10": 2.7, "CCSD(T) on a cluster": 1.4, "HSE06-D3(BJ)": 2.5, "rev-vdW-DF2": 2.9, "RPBE": null, "ωB97M-V": 2.2}, "spread_in_decades": 1.5}]}, {"of": "Backwards from the path's end over the saddle.", "rates": [{"celsius": 25, "log10_per_second": {"r²SCAN+rVV10": -1.5, "CCSD(T) on a cluster": -4.0, "HSE06-D3(BJ)": -1.4, "rev-vdW-DF2": -0.7, "RPBE": -0.4, "ωB97M-V": -3.4}, "spread_in_decades": 3.3}, {"celsius": 250, "log10_per_second": {"r²SCAN+rVV10": 4.4, "CCSD(T) on a cluster": 3.0, "HSE06-D3(BJ)": 4.5, "rev-vdW-DF2": 4.9, "RPBE": 5.1, "ωB97M-V": 3.4}, "spread_in_decades": 1.9}, {"celsius": 600, "log10_per_second": {"r²SCAN+rVV10": 7.6, "CCSD(T) on a cluster": 6.7, "HSE06-D3(BJ)": 7.6, "rev-vdW-DF2": 7.9, "RPBE": 8.0, "ωB97M-V": 7.0}, "spread_in_decades": 1.2}]}]}, "states": {"about": "All of these are r²SCAN+rVV10's, unless a key names another method. An atom's number is its place in the cell, and a bonded neighbour is any atom within about 1.3 times the sum of the covalent radii, which at a saddle can be a mere contact. Energies count from the surface before the step, with any arriving gas far away. An imaginary wavenumber is from DFT's curvature along a direction that the optimiser's model gave, so its size is a lower limit. Stiff vibrations are the harmonic ones above 1300 cm⁻¹, of the atoms around the reacting bonds alone. A slab's gap and edges are those of the whole thin slab at its k-points, surface states and underside included, so they aren't the material's own. Where a molecule has no bound empty level, its LUMO is a state of its box. The dipole is the whole cell's, and is positive where its positive end is on top.", "in_order": [{"state": "the surface before the step", "is": "a minimum", "lengths_Å": {"Si81–O85": 1.6}, "bonded_neighbours_Å": {"Si81": "F112 1.57, F111 1.58, O78 1.60, O85 1.60", "O85": "Si81 1.60, Si61 1.61"}, "bader_charges_e": {"Si81": 3.39, "O85": -1.68}, "gap_eV": {"r²SCAN+rVV10": 6.63, "HSE06-D3(BJ)": 7.74}, "band_edges_from_the_vacuum_eV": {"r²SCAN+rVV10": {"highest_filled": -8.2, "lowest_empty": -1.57}, "HSE06-D3(BJ)": {"highest_filled": -9.13, "lowest_empty": -1.39}}, "dipole_e_Å": -0.15, "angles_deg": {"Si81–O85–Si61": 159}}, {"state": "the arriving gas", "is": "a molecule of HCl", "lengths_Å": {"Cl114–H115": 1.28}, "stiff_vibrations_per_cm": [2973], "bonded_neighbours_Å": {"Cl114": "H115 1.28", "H115": "Cl114 1.28"}, "bader_charges_e": {"Cl114": -0.29, "H115": 0.29}, "homo_lumo_gap_eV": {"r²SCAN+rVV10": 7.77, "HSE06-D3(BJ)": 8.29}}, {"state": "the adsorbed complex", "is": "a minimum off the path, the lowest that was found with the gas whole, which may lie at another site", "energy_eV": -0.5, "lengths_Å": {"Cl114–H115": 1.31, "H115–O97": 1.76, "Cl114–H102": 2.28}, "stiff_vibrations_per_cm": [2492], "bonded_neighbours_Å": {"O97": "H101 0.97, Si73 1.64", "H102": "O98 0.97", "Cl114": "H115 1.31", "H115": "Cl114 1.31"}, "bader_charges_e": {"O97": -1.45, "H102": 0.63, "Cl114": -0.41, "H115": 0.4, "sum over the atoms from the gas": -0.01}, "gap_eV": {"r²SCAN+rVV10": 6.55, "HSE06-D3(BJ)": 7.48}, "dipole_e_Å": -0.39}, {"state": "the path's start", "is": "a minimum", "energy_eV": -0.24, "lengths_Å": {"Si81–Cl114": 3.94, "O85–H115": 2.78, "Cl114–H115": 1.28, "Si81–O85": 1.6}}, {"state": "the saddle", "is": "a saddle", "energy_eV": 1.11, "lengths_Å": {"Si81–Cl114": 2.48, "O85–H115": 1.14, "Cl114–H115": 1.61, "Si81–O85": 1.76}, "angles_deg": {"H115–Cl114–Si81": 58, "O85–Si81–Cl114": 73, "Cl114–H115–O85": 139, "Si81–O85–H115": 91}, "imaginary_wavenumber_per_cm": 368, "stiff_vibrations_per_cm": [1676], "bonded_neighbours_Å": {"Si81": "F111 1.58, F112 1.60, O78 1.63, O85 1.76, Cl114 2.48", "O85": "H115 1.14, Si61 1.67, Si81 1.76", "Cl114": "H115 1.61, Si81 2.48", "H115": "O85 1.14, Cl114 1.61"}, "bader_charges_e": {"Si81": 3.33, "O85": -1.57, "Cl114": -0.64, "H115": 0.58, "sum over the atoms from the gas": -0.06}, "gap_eV": {"r²SCAN+rVV10": 6.01, "HSE06-D3(BJ)": 6.9}, "dipole_e_Å": -0.38}, {"state": "the path's end", "is": "a minimum", "energy_eV": 0.17, "lengths_Å": {"Si81–Cl114": 2.01, "O85–H115": 0.96, "Cl114–H115": 2.75, "Si81–O85": 2.81}, "stiff_vibrations_per_cm": [3811], "bonded_neighbours_Å": {"Si81": "F111 1.57, F112 1.59, O78 1.60, Cl114 2.01", "O85": "H115 0.96, Si61 1.63", "Cl114": "Si81 2.01", "H115": "O85 0.96"}, "bader_charges_e": {"Si81": 3.31, "O85": -1.44, "Cl114": -0.77, "H115": 0.62, "sum over the atoms from the gas": -0.14}, "gap_eV": {"r²SCAN+rVV10": 6.5, "HSE06-D3(BJ)": 7.55}, "dipole_e_Å": 0.05}]}, "structures": {"about": "Positions in Å of the reacting groups and the atoms that hold them, with the vacuum along +z. The minima and saddles are r²SCAN+rVV10's. The slab is periodic in its plane, so two bonded atoms may be printed a cell apart.", "the path's start": "Si61 7.34 14.18 11.86; O78 3.62 13.36 12.45; Si81 4.82 13.23 13.49; O85 6.25 13.57 12.87; F111 4.52 14.25 14.65; F112 4.86 11.81 14.16; Cl114 8.10 11.96 15.26; H115 7.46 11.48 14.25", "the saddle": "Si61 7.39 14.15 11.83; O78 3.94 13.52 12.29; Si81 4.80 12.96 13.56; O85 6.39 13.44 12.97; F111 4.49 14.02 14.69; F112 3.95 11.65 13.90; Cl114 6.50 11.87 15.01; H115 6.90 12.84 13.79", "the path's end": "Si61 7.49 14.03 11.82; O78 3.60 13.21 12.53; Si81 4.05 13.22 14.06; O85 6.53 13.08 12.75; F111 4.94 14.46 14.41; F112 2.78 13.44 15.00; Cl114 4.85 11.50 14.74; H115 6.99 12.44 13.29"}, "run_times": ["r²SCAN+rVV10 relaxation, with the learned potential PET-MAD choosing the steps, 15 runs (111 to 115 atoms): 30 to 78 s each on 16 vCPUs (AMD EPYC, Intel Xeon).", "r²SCAN+rVV10 single point, with a search for lower electronic states, 18 runs (111 to 115 atoms): 39 to 120 s each on 16 vCPUs (AMD EPYC, Intel Xeon).", "search for the lowest product with the learned potential PET-MAD and D3(BJ), 2 runs (113 to 115 atoms): 576 to 577 s each on 16 vCPUs (AMD EPYC).", "r²SCAN+rVV10 relaxation of a molecule in the DFT code, with the learned potential PET-MAD choosing the steps, 2 runs (2 atoms): 11 to 14 s each on 8 vCPUs (AMD EPYC).", "r²SCAN+rVV10 single point of a molecule in the DFT code, with a search for lower electronic states, 2 runs (2 atoms): 14 to 17 s each on 8 vCPUs (AMD EPYC).", "relaxations with the learned potential PET-MAD and D3(BJ) (113 atoms): 721 s on 8 vCPUs (AMD EPYC).", "search for the step's paths with the learned potential PET-MAD and D3(BJ) (115 atoms): 3,640 s on 16 vCPUs (AMD EPYC).", "starts for a second search with the learned potential PET-MAD and D3(BJ) (115 atoms): 432 s on 8 vCPUs (AMD EPYC).", "searches for saddles and their ends with a learned potential, and not DFT (115 atoms): 59 s on one shared H100.", "single points on a second search's paths with the learned potential PET-MAD and D3(BJ) (115 atoms): 108 s on 4 vCPUs (AMD EPYC).", "r²SCAN+rVV10 search for saddles and their ends in the DFT code, with the learned potential PET-MAD choosing the steps (115 atoms): 820 s on 16 vCPUs (AMD EPYC).", "first guesses at the step's saddles with the learned potential PET-MAD and D3(BJ) (115 atoms): 498 s on 16 vCPUs (AMD EPYC).", "relaxations with a learned potential, and not DFT (115 atoms): 69 s on one shared H100.", "checks of the proposed structures with the learned potential PET-MAD and D3(BJ) (115 atoms): 36 s on 8 vCPUs (AMD EPYC).", "rev-vdW-DF2 single point, with a search for lower electronic states, 2 runs (113 to 115 atoms): 32 to 33 s each on 16 vCPUs (AMD EPYC).", "RPBE single point, with a search for lower electronic states, 2 runs (113 to 115 atoms): 26 to 29 s each on 16 vCPUs (AMD EPYC).", "HSE06-D3(BJ) single point, with a search for lower electronic states (115 atoms): 346 s on 16 vCPUs (Intel Xeon 6975P-C).", "ωB97M-V single point, with a search for lower electronic states (115 atoms): 419 s on 16 vCPUs (AMD EPYC).", "rev-vdW-DF2 single point of a molecule in the DFT code, with a search for lower electronic states (2 atoms): 11 s on 8 vCPUs (AMD EPYC).", "RPBE single point of a molecule in the DFT code, with a search for lower electronic states (2 atoms): 6 s on 8 vCPUs (AMD EPYC).", "HSE06-D3(BJ) single point of a molecule in the DFT code, with a search for lower electronic states (2 atoms): 11 s on 8 vCPUs (AMD EPYC).", "ωB97M-V single point of a molecule in the DFT code, with a search for lower electronic states (2 atoms): 27 s on 8 vCPUs (AMD EPYC).", "HSE06-D3(BJ) single point, with a search for lower electronic states (113 atoms): 13 s on one H200.", "ωB97M-V single point, with a search for lower electronic states (113 atoms): 27 s on one H200.", "rev-vdW-DF2 single points on 3 structures in the DFT code, with a search for lower electronic states (115 atoms): 117 s on 16 vCPUs (AMD EPYC).", "RPBE single points on 3 structures in the DFT code, with a search for lower electronic states (115 atoms): 89 s on 16 vCPUs (AMD EPYC).", "HSE06-D3(BJ) single points on 3 structures in the DFT code, with a search for lower electronic states (115 atoms): 37 s on one H200.", "ωB97M-V single points on 3 structures in the DFT code, with a search for lower electronic states (115 atoms): 76 s on one H100.", "r²SCAN+rVV10 force constants by finite differences in the DFT code, 4 runs (113 to 115 atoms): 221 to 557 s each on 16 vCPUs (AMD EPYC).", "r²SCAN+rVV10 force constants by finite differences in the DFT code (2 atoms): 23 s on 8 vCPUs (AMD EPYC).", "single points of a molecule or a capped cluster in HSE06-D3(BJ), ωB97M-V, r²SCAN+rVV10, in a triple-zeta basis, in the DFT code, 7 runs (2 to 12 atoms): 3 to 18 s each on 8 vCPUs (AMD EPYC, AMD EPYC 9755).", "CCSD(T) of a molecule or a capped cluster in a triple-zeta basis, with MP2 in a quadruple-zeta one, in the DFT code, 6 runs (10 to 12 atoms): 32 to 52 s each on 16 vCPUs (AMD EPYC, AMD EPYC 9755, Intel Xeon, Intel Xeon 6975P-C).", "CCSD(T) of a molecule or a capped cluster in a triple-zeta basis, with MP2 in a quadruple-zeta one, in the DFT code (2 atoms): 3 s on 8 vCPUs (AMD EPYC)."]}